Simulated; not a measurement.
{"formula": "Mg2Ni3As", "space_group": "R-3m", "property": "relaxed structure and formation energy", "method": {"name": "r²SCAN", "program": "dft", "known_error": "On alloys and other crystals with few anions or none in our tests, it missed measured formation enthalpies by 0.05 eV per atom and volumes by 1.5% on average. Its competing phases and elements may have used any of our builds. Put on one zero, their energies agreed within 0.13 meV per atom in nine of ten, but about one magnetic run in fifty ended in another state."}, "notes": ["A learned potential took the relaxation's first steps, and DFT finished it. No distortion of lower symmetry was looked for, except any that an order of spins or orbitals brings, so the crystal may be unstable against one.", "The hull is built from a list of measured and predicted phases of these elements, in the same method. Most of those were relaxed by a learned potential and then loosely by DFT, which in a few left the potential's cell as it was.", "In our tests the cohesive energies of 22 transition metals missed by 0.4 eV per atom on average, and a compound carries its elements' errors in proportion.", "The states at the Fermi level are averaged over about 0.1 eV.", "The formation energy is relative to hcp Mg, ferromagnetic fcc Ni and black As (not its usual form)."], "structure": {"cell": {"a": 4.994, "c": 11.187}, "sites": [["Mg", "6c", 0, 0, 0.3751], ["Ni", "9d", 0.5, 0, 0.5], ["As", "3a", 0, 0, 0]], "relaxed_in": "r²SCAN", "before_relaxation": {"source": "a calculated one, made by putting other elements into a structure from the Materials Project or the Crystallography Open Database and relaxing it with the learned potential PET-OMat", "space_group": "R-3m", "cell": {"a": 5.039, "c": 11.283}, "sites": [["Mg", "6c", 0, 0, 0.3752], ["Ni", "9d", 0.5, 0, 0.5], ["As", "3a", 0, 0, 0]]}}, "values": {"formation_energy_eV_per_atom": -0.368, "energy_above_hull_meV_per_atom": 18, "cohesive_energy_eV_per_atom": 3.74, "band_gap_eV": 0.0, "states_at_fermi_level_per_eV_per_atom": 0.54, "unenhanced_sommerfeld_coefficient_mJ_per_K2_per_mol_of_atoms": 1.27, "density_g_per_cm3": 6.18, "volume_Å3_per_atom": 13.42, "magnetic_order": "none", "dimensions_of_bonding": 3, "is_polar": false, "nearest_neighbours_Å": {"Ni–As": 2.36, "Mg–Ni": 2.74}, "neighbours": {"Mg": "9 Ni (3 at 2.74 and 6 at 2.86 Å), 4 Mg (1 at 2.79 and 3 at 3.03 Å) and 3 As at 2.92 Å", "Ni": "2 As at 2.36 Å, 4 Ni at 2.50 Å and 6 Mg (2 at 2.74 and 4 at 2.86 Å)", "As": "6 Ni at 2.36 Å and 6 Mg at 2.92 Å"}, "lowest_mixture_of_other_formulas": [{"formula": "Mg3As2", "space_group": "Ia-3", "share_of_atoms": 0.417, "formation_energy_eV_per_atom": -0.794, "structure_is_from": "the Materials Project"}, {"formula": "Ni", "share_of_atoms": 0.333}, {"formula": "MgNi2", "space_group": "P6_3/mmc", "share_of_atoms": 0.25, "formation_energy_eV_per_atom": -0.167, "structure_is_from": "the Materials Project"}], "energy_above_that_mixture_meV_per_atom": 5}, "notes_on_the_results": {"notes": ["Through its 3 As, Mg shares edges with 3 Mg, and corners with 9 Mg (Mg–As–Mg 117 to 180°). That count leaves out Ni.", "The crystal lies 18 meV per atom above another structure of this formula, one built by analogy with a form of Mg₂Ni₃Sn, in space group P6_3/mmc. That structure has a formation energy of −0.386 eV per atom and 13.4 Å³ per atom, and is listed with 12 atoms in its primitive cell. On its own mesh of k-points, that structure's gap is zero in r²SCAN (a full calculation may find another magnetic order).", "The relaxed crystal is itself among the listed phases, one built by analogy with a form of Mg₂Ni₃P.", "No lower state came from starting with parallel or opposed spins."]}, "run_times": {"relaxation_and_ground_state": ["The learned potential PET-OMat, first guess at the structure, which DFT may not use (6 atoms): 7 s on 4 vCPUs (AMD EPYC).", "r²SCAN single point, 12 runs: from 4 s (6 atoms, 484 k-points, light settings) to 41 s (12 atoms, 256 k-points, spin-polarised, light settings) on 4 vCPUs, summing to 2.9 min.", "r²SCAN single point (12 atoms, 250 k-points, spin-polarised, light settings): 12 s on 16 vCPUs (AMD EPYC).", "r²SCAN relaxation, 2 runs (6 atoms): 14 s (11×11×11 k-mesh, 4 steps) and 15 s (8×8×8 k-mesh, 5 steps) on 4 vCPUs.", "r²SCAN single point with band energies (6 atoms, 676 k-points, bands at 278 k-points): 23 s on 4 vCPUs (Intel Xeon Platinum 8488C).", "Together these used 19 vCPU-minutes."]}}